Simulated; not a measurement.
{"formula": "Rb2KCrOF5", "space_group": "Fmm2", "property": "band gap", "method": {"name": "HSE06, without phonons or spin–orbit coupling", "program": "dft", "known_error": "In our tests on 44 magnetic insulators of 3d metals, HSE06 missed the measured gap, mostly an edge of absorption, by 0.7 eV on average, and was usually too wide."}, "notes": ["The least direct gap is taken within one spin.", "Excitations within a partly filled d shell can absorb light far below this gap.", "Coordinates of k are in the reciprocal axes of the conventional cell.", "The remaining notes are on the crystal's structure and ground state.", "r²SCAN+U can choose the wrong magnetic order, or give one to a crystal that really has none.", "With a U, an order of the d orbitals can distort a crystal far more than it really does."], "caution": "The crystal's structure or ground state is in some doubt; see the notes after the results.", "values": {"band_gap_eV": 2.56, "gap_type": "indirect", "valence_top_at": "zone-boundary point k = (0, 0, 1)", "conduction_bottom_at": "zone-boundary point k = (0, 1, 0)", "least_direct_gap_eV": 2.68, "least_direct_gap_at": "zone-boundary point k = (0, 1, 0)", "sizes_of_the_largest_moments_within_atomic_spheres_μB": {"Cr": 1.66, "O": 0.17}}, "structure": {"cell": {"a": 8.725, "b": 8.843, "c": 8.767}, "sites": [["Rb", "8b", 0.25, 0.25, 0], ["K", "4a", 0, 0, 0.2474], ["Cr", "4a", 0, 0, 0.7601], ["O", "4a", 0, 0, 0.9513], ["F", "4a", 0, 0, 0.5328], ["F", "8c", 0, 0.2163, 0.7479], ["F", "8d", 0.2141, 0, 0.7358]], "relaxed_in": "r²SCAN+U (U = 1 eV on Cr)", "starting_structure": "a calculated one from the Alexandria database"}, "ground_state": {"method": "r²SCAN+U", "program": "dft", "energy_above_hull_meV_per_atom": 74, "band_gap_eV": 0.79, "magnetic_order": "ferromagnetic", "kind_of_order_is_decided_in_this_method": false}, "notes_on_the_results": {"notes": ["Both edges belong to the majority spin.", "The remaining notes are on the crystal's structure and ground state.", "The crystal's relaxation began in space group I4mm with 10 atoms in the primitive cell, and didn't keep that symmetry.", "The magnetic order is undecided, since the lowest states are too close to rank with confidence.", "The gap depends on the order: in r²SCAN+U and on the same k-points, another state, with opposed spins and no net moment, has a gap that is 0.07 eV wider."]}, "run_times": {"this_property": ["HSE06 single point (10 atoms, 4×4×4 k-mesh, spin-polarised): 40 s on 16 vCPUs (Intel Xeon)."]}}